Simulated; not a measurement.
{"formula": "MgSc2S4", "space_group": "Fd-3m", "property": "point defect", "of": {"defect": "S vacancy"}, "method": {"name": "r²SCAN supercell at one k-point, searched from several starting structures in PBEsol, corrected for its size, and set against HSE06's band edges", "program": "VASP 6.6.1, with our DFT code for the band edges and the permittivity, and pydefect 0.10.1 for the correction", "known_error": "Seven anion vacancies' levels were 0.6 eV from measured ones on average; formation energies were 0.5 eV off for Schottky and Frenkel pairs, nearly all in halides, and a like calculation of neutral oxygen vacancies was 0.8 eV off."}, "notes": ["Charges from +2 to 0 were calculated, in a supercell of 56 atoms whose images lie 10.7 Å apart. There, at one mean-value k-point, away from Γ, VASP relaxed seven defect structures with PBEsol, and then, with r²SCAN, the best at each charge that the defect held. A relaxation stops, often at its first step in the second functional, once it is predicted to gain under 4 meV more in the first or 8 meV in the second, and that gain is counted. One that runs out of steps may have up to 50 meV left. The size correction (after Kumagai and Oba) uses a static permittivity of 13.9.", "The remaining notes are on the crystal's structure and ground state.", "The gap in r²SCAN is typically 20 to 30% too narrow, by our tests."], "caution": "Some of these results are doubtful; see the notes after them.", "structure": {"origin_choice": 2, "cell": {"a": 10.663}, "sites": [["Mg", "8a", 0.125, 0.125, 0.125], ["Sc", "16d", 0.5, 0.5, 0.5], ["S", "32e", 0.2577, 0.2577, 0.2577]], "relaxed_in": "r²SCAN", "starting_structure": "a measured one from the Crystallography Open Database"}, "values": {"host_band_gap_eV": 2.63, "stable_charges": [2, 0], "further_charges_may_be_stable": true, "transition_levels": [{"charges": "+2/0", "above_valence_band_eV": 2.29, "below_conduction_band_eV": 0.34}], "formation_energy_with_fermi_level_at_valence_band_top_eV": {"+2": -2.12, "+1": 0.2, "0": 2.47}, "formation_energy_with_fermi_level_in_mid_gap_eV": 0.51, "growth_for_these_energies": {"favours_the_defect": "most", "chemical_potentials_from_elements_at_0_K_eV": {"S": -2.21}, "in_equilibrium_with": ["solid MgS from the Materials Project", "solid Sc₃S₄ (structure by analogy)"]}, "opposite_growth": {"chemical_potentials_from_elements_at_0_K_eV": {"S": 0.0}, "in_equilibrium_with": ["elemental S"], "adds_to_formation_energy_eV": 2.21}, "capture_of_a_carrier": {"charge_before": 0, "captures": "hole", "zero_phonon_line_eV": 2.26, "relaxation_energy_eV": 0.78, "mean_phonon_energy_meV": 28, "huang_rhys_factor": 27.6, "classical_barrier_to_nonradiative_capture_eV": 0.71, "emission_peak_if_radiative_eV": 1.49, "emission_width_at_300_K_eV": 0.49}}, "ground_state": {"method": "r²SCAN", "program": "our DFT code", "energy_above_hull_meV_per_atom": 0, "magnetic_order": "none"}, "notes_on_the_results": {"notes": ["Aligned by the mean electrostatic potential, HSE06's valence-band top lies 0.35 eV below r²SCAN's, and its conduction-band bottom 0.27 eV above r²SCAN's, whose gap is 2.01 eV with the supercell's settings. Unless it is said below, a deep level stays put while those edges move, so its depth changes by that edge's shift.", "The level (+2/0) takes more than one electron at once, but there the charge +1 lies 0.03 eV higher, so near that a negative U isn't shown.", "At a charge of +2, one Mg atom nearby moves 1.6 Å away from the site, and then has 3 S at 2.47 Å. At a charge of 0, its nearest Mg (at first 2.45 Å away) moves about 0.55 Å inwards, and its 3 nearest Sc (at first 2.59 Å away) move by under 0.05 Å on average.", "At a charge of 0 the defect can capture a hole from the valence-band top, which frees 2.26 eV. The atoms then move, by 3.7 amu^½ Å in mass-weighted distance, and give 0.78 eV to phonons, so the emission peaks at 1.49 eV. Of that relaxation, 0.18 eV is the correction for the cell's size, mostly for the ions' polarisation beyond it. The motion and its forces are only those within the cell. By the forces that set off that motion, the phonons' mean energy is 28 meV, and so the Huang–Rhys factor is 28. That makes the band 0.35 eV wide at half its height in the cold, and 0.49 eV at 300 K. The two states' parabolas cross 0.71 eV up, which is the classical barrier to capture without light. Any error in HSE06's gap passes into these energies. This capture is at the level (+1/0), 2.26 eV above the valence-band top and 0.37 eV below the conduction-band bottom. That isn't among the levels above, since the state at a charge of +1 misses being stable by 0.03 eV where it comes nearest. In that state, with one unpaired electron and 67% of the atoms' spin on three Sc, its nearest Mg (at first 2.45 Å away) moves about 0.05 Å outwards, and its 3 nearest Sc (at first 2.59 Å away) move about 0.15 Å outwards. Stiff modes rule the phonons' mean energy, so the Huang–Rhys factor is a lower bound. In our tests in GaN, this method's emission peaks were 0.15 to 0.9 eV too low.", "No run was made at a negative charge, since the search stops where PBEsol shows no level of the defect's own for more electrons, so such a state isn't ruled out.", "With the Fermi level less than 1.06 eV above the valence-band top its energy is below zero, so it would form until it had pushed the Fermi level back.", "Only the nearest neighbours are listed, so longer bonds may be left out. HSE06 often makes so wide a gap too narrow, by a few tenths of an eV or, in the widest, by over 2 eV, so levels may lie further from one edge or both than is given, and one just inside the true gap may be missed. The edges' error also passes into the formation energies of charged states, and of those with a shallow or localised carrier."]}, "run_times": {"this_property": ["Our DFT code, r²SCAN single point (14 atoms, 3×3×3 k-mesh): 5 s on 4 vCPUs (AMD EPYC).", "Our DFT code, HSE06 single point (14 atoms, 3×3×3 k-mesh): 14 s on 16 vCPUs (AMD EPYC).", "Our DFT code, r²SCAN single point with band energies (14 atoms, 4×4×4 k-mesh, bands at 4 k-points): 10 s on 4 vCPUs (AMD EPYC).", "Our DFT code, r²SCAN DFPT Γ-point phonons, permittivity and Born charges with their ground state (14 atoms, 4×4×4 k-mesh, further k-points of its own for the field's response): 40 s on 16 vCPUs (AMD EPYC).", "pydefect, finite-size charge corrections, 8 runs: 2 to 3 s each on 4 vCPUs, summing to 20 s.", "Its runs, timed or not, include those on the perfect crystal, and any on an element, but not those behind its hull of competing phases."]}}